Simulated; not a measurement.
{"formula": "Na3LiTl4Br8", "space_group": "R-3m", "property": "orbital make-up of the electronic states", "method": {"name": "r²SCAN+rVV10, with Löwdin's projections of the states", "program": "our DFT code", "known_error": "In our tests on 61 crystals, our DFT code and VASP agreed within 0.05 eV on a centre and 1 point on a share nine times in ten, but another choice of orbitals often changes a share by 10 to 60% of itself, and typically moves a centre by 0.1 eV, or by 0.3 for an early metal's d and 0.7 for a metal's p."}, "notes": ["Our DFT code projects the states on free atoms' orbitals, made orthogonal by Löwdin's method, and our own script averages over energy, so counts and shares are approximate.", "A shell's centre is the mean energy of the middle 80% of its filled states, over all its element's atoms, and its marks are the means around their 10% and 90% points. Its count includes its share of the bonds, so a formally empty shell has one too.", "Energies are from the valence-band top, and states are counted down to −17 eV. A shell may have gaps between its marks, so its centre is a mean and needn't be a level. Weight in a distant band can pull a mark far out, and the centre too.", "The shares of the highest filled and the lowest empty state are means over any states that are degenerate with them. Those within 0.3 eV can differ, since a flatter band nearby can outweigh that state.", "The rest of the states lies in shells that aren't named, such as most elements' outer s, or in no orbital, as between the atoms. Most metals' empty p shells aren't projected on, so their neighbours' counts and shares take in part of that weight.", "These states are calculated without spin–orbit coupling, which would split Br 4p and Tl 6p.", "The remaining notes are on the crystal's structure and ground state.", "Without spin–orbit coupling, the gap in r²SCAN+rVV10 of a halide of Tl or Pb is typically about 10% too narrow.", "With spin–orbit coupling a gap in r²SCAN+rVV10 is usually too narrow, so it needn't be nearer the real one than the gap without."], "structure": {"cell": {"a": 8.536, "c": 22.587}, "sites": [["Na", "9d", 0.5, 0, 0.5], ["Li", "3b", 0, 0, 0.5], ["Tl", "3a", 0, 0, 0], ["Tl", "9e", 0.5, 0, 0], ["Br", "6c", 0, 0, 0.2381], ["Br", "18h", 0.1622, 0.8378, 0.5699]], "relaxed_in": "r²SCAN+rVV10", "starting_structure": "a calculated one from the Alexandria database"}, "values": {"filled_shells": {"Tl 6s": {"electrons_per_atom": 1.9, "centre_eV": -3.82, "lower_mark_eV": -5.1, "upper_mark_eV": -0.6}, "Tl 6p": {"electrons_per_atom": 0.8, "centre_eV": null, "lower_mark_eV": null, "upper_mark_eV": -1.7}, "Br 4p": {"electrons_per_atom": 5.5, "centre_eV": -1.92, "lower_mark_eV": -3.2, "upper_mark_eV": -0.9}}, "shares_within_0.3_eV_of_the_valence_band_top_percent": {"Br 4p": 74, "Tl 6s": 24, "the rest": 1}, "shares_within_0.3_eV_of_the_conduction_band_bottom_percent": {"Tl 6p": 74, "Br 4p": 14, "the rest": 11}, "shares_of_the_highest_filled_state_percent": {"Br 4p": 76, "Tl 6s": 23, "the rest": 1}, "shares_of_the_lowest_empty_state_percent": {"Tl 6p": 76, "Br 4p": 14, "the rest": 11}}, "ground_state": {"method": "r²SCAN+rVV10", "program": "our DFT code", "energy_above_hull_meV_per_atom": 37, "magnetic_order": "none"}, "notes_on_the_results": {"notes": ["Part of Tl 6p lies far down, among the s bands, which pull its lower mark down to −14.1 eV, and can pull its centre too, which comes out at −4.28 eV, so neither is given as a value."]}, "run_times": {"this_property": ["Our DFT code, r²SCAN+rVV10 single point with density of states (16 atoms, 4×4×4 k-mesh, 8×8×8 k-mesh for the density of states): 40 s on 16 vCPUs (Intel Xeon)."]}}